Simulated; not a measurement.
{"formula": "K3SrMn2Cl9", "space_group": "P-3m1", "property": "band gap", "method": {"name": "HSE06, without phonons or spin–orbit coupling", "program": "dft"}, "notes": ["Excitations within a partly filled d shell can absorb light far below this gap.", "The remaining notes are on the crystal's structure and ground state.", "r²SCAN+U+rVV10 can choose the wrong magnetic order, or give one to a crystal that really has none."], "values": {"band_gap_eV": 5.41, "gap_type": "indirect, but nearly direct", "valence_top_at": "A", "conduction_bottom_at": "Γ", "least_direct_gap_eV": 5.43, "least_direct_gap_at": "Γ", "sizes_of_the_largest_moments_within_atomic_spheres_μB": {"Mn": 4.44}}, "structure": {"cell": {"a": 7.21, "c": 9.399}, "sites": [["K", "1a", 0, 0, 0], ["K", "2d", "1/3", "2/3", 0.2714], ["Sr", "1b", 0, 0, 0.5], ["Mn", "2d", "1/3", "2/3", 0.8421], ["Cl", "3e", 0.5, 0, 0], ["Cl", "6i", 0.1701, 0.8299, 0.6942]], "relaxed_in": "r²SCAN+U+rVV10 (U = 1.7 eV on Mn)", "starting_structure": "a calculated one from the Alexandria database"}, "ground_state": {"method": "r²SCAN+U+rVV10", "program": "dft", "energy_above_hull_meV_per_atom": 70, "band_gap_eV": 4.7, "magnetic_order": "antiferromagnetic"}, "notes_on_the_results": {"on_the_method": {"known_error": "We have no test on such salts of divalent manganese, and in our tests on ten ionic halides without moments, to which it gave 4 to 6 eV, HSE06 was 1.1 to 2.6 eV narrower than the measured band gap."}}, "run_times": {"this_property": ["HSE06 single point with band energies (15 atoms, 18 k-points, bands at 2 k-points, spin-polarised): 45 s on 16 vCPUs (Intel Xeon)."]}}